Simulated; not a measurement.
{"material": "amorphous Si₃N₄", "defect": "Li in place of Si", "method": "These results are calculated by density functional theory, in the hybrid HSE06 unless a key names another functional. The film is modelled by 6 periodic cells, with no surface, which were chosen from 32 for a low energy, a wide gap and few dangling bonds. First learned NEP potentials quenched them from the melt at about 20 K/ps and a chosen density, with springs against gas molecules, and the learned PET-MAD-S 1.6 annealed those. r²SCAN then aged each by keeping whichever of over 100 local disturbances lowered it, and r²SCAN+rVV10 relaxed it to zero stress. Plain r²SCAN then relaxed its atoms once more. Each site is a random Si atom of a cell. The film only relaxes about the defect, and isn't melted or annealed with it, so an impurity that was there during growth may be bonded otherwise. Our plane-wave PAW DFT code relaxed each charge at fixed volume and spin, first in r²SCAN (500 eV) from distorted starts and from the neighbouring charges' structures, and then in HSE06 (450 eV) from the best of those, at Γ. Spin–orbit coupling and zero-point motion are left out. Charged cells have Kumagai and Oba's correction, and vertical levels that of Gake et al., both in our own code, with the film's dielectric constants from perturbation theory in r²SCAN, at Γ in one to three of its cells.", "known_error": "In our tests, mostly on vacancies, H and main-group guests in oxides and nitrides, a site's thermodynamic level in HSE06 moved by 0.05 eV in VASP at the same structures (root mean square), by 0.2 in a cell four times as large, and by 0.2 with 60% more starts, which moved a mean of six sites by 0.1. Most hardly moved, and a few by 1 eV or more. Those starts moved HSE06's vertical levels by 0.4 eV, and formation energies in both HSE06 and r²SCAN by 0.2, apart from two sites in Si₃N₄. Where we compared them, HSE06's gaps of such cells lay from about 1.5 eV under measured ones (SiO₂ and AlN) to about 1 over (Nb₂O₅), so whether a level near an edge is in a real film's gap isn't settled.", "check_against_measurements": "We found no measured level of an identified defect in an amorphous nitride. In HSE06, eleven vertical levels in amorphous oxides were 0.9 eV from measured absorption, photoemission and detrapping energies (root mean square), which misses our bar of 0.6, though an absorption also has the attraction that these leave out. The error in a change was 1.2 eV, against 2.1 for predicting none. HSE06's thermodynamic levels in two silicate glasses failed against redox potentials in melts: under 80% of pairs were in order, and changes were worse than predicting none. A melt compensates each charge and these cells don't, and the errors follow the defect's charge, by about 1 eV for each unit.", "definitions": "A level is the Fermi level at which two relaxed charges are equal in energy, whatever barrier lies between them. A vertical level keeps the atoms of its first charge, and has no attraction between electron and hole. Each method's edges are its own highest filled and lowest empty levels of the same cell with nothing added. They can be tail states, and they and the film's own traps can lie on the miscoordinated atoms that a fast quench leaves. U is the level at which a charge gains an electron less that at which it loses one. It is given only at sites where every carrier is on or beside the defect, and the spin on the Li changes in both steps with no bond between anions made or broken, so its mean needn't be the difference of the mean levels. A carrier counts as spread if under about half of it lies in a sphere of 15 atoms' volume. So small a cell can't hold a shallow, hydrogen-like state. A state with no unpaired electron is spin-restricted. Each method has its own state of each charge, which is the lowest that it found, except that one with a spread carrier has to be 0.7 eV lower to count, and one with a carrier trapped elsewhere 0.5 eV. Charges that weren't tried can be lower, as the film itself can trap further carriers. A bond is any contact within 0.45 Å of the covalent radii's sum that no third atom bridges at over 80°. Formation energies have the Fermi level at the method's own valence edge, and exchange atoms with bcc Li and Si. They leave out what the glass itself gained, where undoing the defect shows a gain. If the Li held all the change, its formal valence would be the charge plus 4. An atom's spin or share is that in its Voronoi cell.", "charges_tried": ["−1", "−2", "−3"], "site": "5 of 6", "place_angstrom": [2.08, 7.7, 7.17], "bonds_of_the_Si_that_was_there_in_r2scan": "N at 1.73, N at 1.74, N at 1.76, N at 1.78 Å", "the_host_cells_atoms_by_number_of_bonds_in_r2scan": {"N": {"3": 62, "4": 2}, "Si": {"4": 46, "5": 2}}, "structure_before_relaxing_made_from_the_r2scan_host": {"lattice_angstrom": [[10.525, -0.231, 0.111], [-0.231, 10.888, -0.115], [0.111, -0.115, 10.634]], "positions_angstrom": {"N1": [6.14, 2.13, 5.63], "N2": [4.15, 8.65, 9.41], "N3": [0.0, 9.87, 6.11], "N4": [9.1, 1.1, 1.69], "N5": [2.66, 4.14, 2.03], "N6": [0.7, 3.73, 5.88], "N7": [0.6, 5.98, 2.21], "N8": [2.1, 9.37, 7.78], "N9": [10.3, 8.04, 4.06], "N10": [5.44, 8.87, 4.57], "N11": [0.12, 5.37, 7.87], "N12": [2.52, 6.54, 8.42], "N13": [10.25, 6.74, 10.46], "N14": [2.95, 8.1, 3.12], "N15": [2.86, 10.4, 5.28], "N16": [4.92, 2.4, 8.09], "N17": [0.61, 7.28, 6.35], "N18": [9.26, -0.08, 9.71], "N19": [9.66, 2.34, 9.97], "N20": [4.09, 3.38, 10.2], "N21": [3.01, 10.22, 1.38], "N22": [3.93, 6.18, 0.25], "N23": [1.98, 7.76, 0.43], "N24": [7.97, 9.68, 3.12], "N25": [8.22, 8.2, 5.68], "N26": [0.35, 0.19, 3.72], "N27": [6.12, 10.61, 1.55], "N28": [1.26, 1.12, 6.49], "N29": [5.15, 4.62, 6.05], "N30": [10.47, 2.83, 3.38], "N31": [7.03, 5.16, 3.85], "N32": [1.1, 1.26, 0.99], "N33": [8.49, 5.02, 9.68], "N34": [3.44, 2.35, 5.84], "N35": [2.41, 1.85, 3.49], "N36": [1.78, 5.57, 4.56], "N37": [8.13, 8.81, 0.47], "N38": [6.83, 9.54, 8.66], "N39": [6.42, 5.4, 0.99], "N40": [5.69, 7.95, 1.97], "N41": [5.95, 7.3, 7.39], "N42": [8.55, 3.98, 1.61], "N43": [3.24, 7.78, 5.89], "N44": [8.38, 3.35, 5.62], "N45": [6.32, 7.19, 10.03], "N46": [8.67, 6.76, 2.26], "N47": [4.72, 10.14, 7.23], "N48": [7.15, 2.58, 10.06], "N49": [4.84, 0.74, 3.73], "N50": [4.03, 1.66, 1.36], "N51": [7.44, 1.88, 3.26], "N52": [3.21, 0.65, 9.47], "N53": [7.64, 5.71, 6.67], "N54": [7.04, 10.66, 5.75], "N55": [5.97, 4.81, 8.76], "N56": [2.23, 3.36, 8.13], "N57": [9.67, 5.49, 4.77], "N58": [7.55, 1.21, 7.78], "N59": [4.93, 3.42, 3.47], "N60": [4.44, 6.27, 3.86], "N61": [1.66, 4.91, 10.36], "N62": [8.75, 7.65, 8.43], "N63": [0.15, 9.09, 1.59], "N64": [9.34, 1.27, 5.51], "Si65": [6.0, 5.54, 7.22], "Si66": [1.6, 10.38, 6.49], "Si67": [8.34, 9.19, 9.41], "Si68": [9.95, 9.41, 3.14], "Si69": [3.11, 4.68, 0.42], "Si70": [2.07, 8.8, 1.75], "Si71": [3.39, 1.04, 4.69], "Si72": [2.76, 0.76, 0.57], "Si73": [5.68, 3.25, 9.38], "Si74": [6.94, 5.61, 9.91], "Si75": [6.44, 10.62, 7.35], "Si76": [1.4, 4.75, 3.05], "Si77": [4.68, 0.23, 2.08], "Si78": [8.56, 3.54, 10.53], "Si79": [7.62, 5.35, 2.2], "Si80": [7.73, 0.42, 2.46], "Si81": [8.31, 1.43, 9.26], "Si82": [0.03, 0.45, 5.46], "Si83": [3.52, 10.02, 8.53], "Si84": [10.05, 1.04, 0.24], "Si85": [0.92, 6.4, 0.55], "Si86": [4.72, 7.88, 3.34], "Si87": [3.43, 2.38, 8.95], "Si88": [5.4, 6.75, 0.8], "Si89": [5.9, 2.08, 3.99], "Si90": [7.67, 7.37, 7.05], "Si91": [4.92, 2.91, 6.47], "Si92": [7.75, 1.63, 6.09], "Si93": [7.14, 9.31, 4.81], "Si94": [3.21, 7.25, 9.87], "Si95": [9.61, 6.15, 8.97], "Si96": [9.91, 2.84, 5.18], "Si97": [3.59, 2.8, 2.58], "Si98": [9.41, 7.81, 1.01], "Si99": [4.15, 9.3, 5.74], "Si100": [8.1, 4.95, 5.23], "Si101": [0.47, 5.53, 5.91], "Si102": [5.34, 4.91, 4.3], "Si103": [8.87, 2.61, 2.54], "Si104": [0.91, 1.52, 2.78], "Si105": [9.96, 6.51, 3.39], "Si106": [2.89, 6.87, 4.43], "Si107": [6.92, 9.07, 1.65], "Si108": [1.61, 4.97, 8.63], "Si109": [10.02, 8.13, 5.72], "Si110": [5.72, 8.21, 8.82], "Si111": [1.89, 2.71, 6.55], "Li112": [2.08, 7.7, 7.17]}}, "gap_in_hse06_ev": 4.1, "gap_in_r2scan_ev": 3.12, "levels": [{"charges": "−1/−2", "above_valence_edge_in_hse06_ev": 3.05, "below_conduction_edge_in_hse06_ev": 1.05, "above_valence_edge_in_r2scan_ev": 1.99, "notes_on_hse06": ["Here the spin changes on the atoms beside the Li, and hardly on the Li itself."]}, {"charges": "−2/−3", "above_valence_edge_in_hse06_ev": 2.25, "below_conduction_edge_in_hse06_ev": 1.86, "above_valence_edge_in_r2scan_ev": 1.73, "notes_on_hse06": ["Here the spin changes on the atoms beside the Li, and hardly on the Li itself."]}, {"charges": "−1/−3", "above_valence_edge_in_hse06_ev": 2.65, "below_conduction_edge_in_hse06_ev": 1.45, "above_valence_edge_in_r2scan_ev": 1.86}], "vertical_levels": [{"from_charge": "−2", "to_charge": "−3", "above_valence_edge_in_hse06_ev": 3.48, "below_conduction_edge_in_hse06_ev": 0.63}, {"from_charge": "−3", "to_charge": "−2", "above_valence_edge_in_hse06_ev": 1.41, "below_conduction_edge_in_hse06_ev": 2.69}], "states_in_hse06": [{"charge": "−1", "unpaired_electrons": 0, "carriers": "on or beside the defect", "lowest_of_the_charges_tried_at_fermi_levels": "below 2.65 eV", "formation_energy_in_r2scan_ev": 4.93, "correction_included_in_hse06_ev": 0.4, "bonds_of_the_added_Li": "N at 1.89, N at 1.93, N at 1.95, N at 2.19 Å", "new_bonds_between_anions": ["N17–N43 at 1.48 Å"], "other_minima": [{"uncorrected_energy_over_this_in_hse06_ev": 0.87, "unpaired_electrons": 0}], "unpaired_electrons_tried_in_either_method": [0, 2], "starts": {"HSE06": 2, "r²SCAN": 16}, "largest_force_ev_per_angstrom": 0.021, "relaxed_positions_of_atoms_that_moved_over_0.15_angstrom": {"N3": [0.16, 9.82, 5.98], "N11": [0.24, 5.53, 7.88], "N12": [2.85, 6.26, 8.48], "N15": [3.02, 10.4, 5.16], "N17": [0.68, 7.27, 6.1], "N28": [1.4, 1.31, 5.96], "N34": [3.42, 2.53, 5.87], "N36": [1.7, 5.45, 4.46], "N43": [1.92, 7.83, 5.54], "N47": [4.76, 10.45, 7.18], "N49": [4.97, 0.63, 3.88], "N54": [6.73, 10.66, 5.66], "N60": [4.32, 6.35, 4.08], "Si66": [1.91, 9.5, 6.16], "Si71": [2.85, 1.16, 4.99], "Si76": [1.3, 4.65, 2.98], "Si99": [4.8, 10.37, 5.3], "Si106": [2.62, 6.88, 4.28], "Li112": [1.72, 7.56, 7.7]}}, {"charge": "−2", "unpaired_electrons": 1, "carriers": "on or beside the defect", "formation_energy_in_r2scan_ev": 6.92, "correction_included_in_hse06_ev": 1.12, "bonds_of_the_added_Li": "N at 1.91, N at 1.97, N at 2.02, N at 2.03 Å", "atoms_with_most_spin": [{"atom": "N17", "spin": 0.51, "from_the_added_atom_angstrom": 2.0, "bonds": "Si at 1.70, Si at 1.71, Li at 2.03 Å"}, {"atom": "N11", "spin": 0.39, "from_the_added_atom_angstrom": 2.9, "bonds": "Si at 1.73, Si at 1.77, Si at 2.19 Å"}], "other_minima": [{"uncorrected_energy_over_this_in_hse06_ev": 0.33, "unpaired_electrons": 1}], "unpaired_electrons_tried_in_either_method": [1], "starts": {"HSE06": 3, "r²SCAN": 10}, "largest_force_ev_per_angstrom": 0.04, "relaxed_positions_of_atoms_that_moved_over_0.15_angstrom": {"N8": [2.04, 9.57, 7.91], "N11": [0.23, 5.49, 7.93], "N12": [2.84, 6.29, 8.49], "N17": [0.38, 7.12, 6.33], "N57": [9.66, 5.36, 4.63], "Si101": [0.48, 5.51, 5.75], "Si108": [1.77, 5.01, 8.66]}}, {"charge": "−3", "unpaired_electrons": 0, "lowest_of_the_charges_tried_at_fermi_levels": "above 2.65 eV", "formation_energy_in_r2scan_ev": 8.65, "correction_included_in_hse06_ev": 2.19, "bonds_of_the_added_Li": "N at 1.95, N at 2.00, N at 2.01, N at 2.03 Å", "unpaired_electrons_tried_in_either_method": [0], "starts": {"HSE06": 2, "r²SCAN": 8}, "largest_force_ev_per_angstrom": 0.03, "relaxed_positions_of_atoms_that_moved_over_0.15_angstrom": {"N8": [2.03, 9.61, 7.92], "N12": [2.77, 6.28, 8.52], "N17": [0.28, 7.19, 6.36], "N30": [10.33, 2.67, 3.39], "N57": [9.68, 5.36, 4.65], "Si76": [1.7, 5.07, 3.06], "Si106": [2.93, 6.98, 4.58], "Li112": [1.99, 7.67, 7.31]}}]}